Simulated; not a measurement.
{"formula": "C10H8AgClN2", "space_group": "C2/c", "property": "electric field gradients and quadrupole couplings", "method": {"name": "r²SCAN+rVV10", "program": "dft", "known_error": "In our tests on 74 crystals, 83 quadrupole couplings of various elements lay typically 10% from the measured ones, and within 25% four times in five, though small ones can be far off."}, "notes": ["The gradients are for atoms at rest. Vzz is the tensor's principal value of largest size. A coupling is the size of eQVzz/h, for the isotope's tabulated quadrupole moment Q (Stone, IAEA, INDC(NDS)-0833, 2021). A site's number counts its element's sites in the structure's order.", "Our tests had no ²H, and no ¹⁴N in a molecule. Where water or a CH₃, NH₃ or NH₄ group turns, a measured coupling is an average, and can be far smaller.", "The remaining notes are on the crystal's structure and ground state.", "r²SCAN+rVV10 puts Cu's and Ag's filled d levels too high, so such a compound's gap is typically 0.6 to 1.1 eV too narrow, and can close."], "values": {"sites": {"Ag": {"Vzz_1e21_V_per_m2": -12.2, "asymmetry": 0.07}, "C1": {"Vzz_1e21_V_per_m2": 3.3, "asymmetry": 0.32}, "C2": {"Vzz_1e21_V_per_m2": 2.67, "asymmetry": 0.21}, "C3": {"Vzz_1e21_V_per_m2": 2.9, "asymmetry": 0.12}, "C4": {"Vzz_1e21_V_per_m2": 3.23, "asymmetry": 0.77}, "C5": {"Vzz_1e21_V_per_m2": 3.18, "asymmetry": 0.79}, "N": {"Vzz_1e21_V_per_m2": -7.41, "asymmetry": 0.29, "isotope": "14N", "quadrupole_coupling_size_MHz": 3.66, "highest_NQR_line_MHz": 3.01}, "H1": {"Vzz_1e21_V_per_m2": 2.89, "asymmetry": 0.06, "isotope": "2H", "quadrupole_coupling_size_MHz": 0.2, "highest_NQR_line_MHz": 0.153}, "H2": {"Vzz_1e21_V_per_m2": 2.78, "asymmetry": 0.07, "isotope": "2H", "quadrupole_coupling_size_MHz": 0.192, "highest_NQR_line_MHz": 0.148}, "H3": {"Vzz_1e21_V_per_m2": 2.71, "asymmetry": 0.06, "isotope": "2H", "quadrupole_coupling_size_MHz": 0.187, "highest_NQR_line_MHz": 0.143}, "H4": {"Vzz_1e21_V_per_m2": 2.72, "asymmetry": 0.07, "isotope": "2H", "quadrupole_coupling_size_MHz": 0.188, "highest_NQR_line_MHz": 0.144}, "Cl": {"Vzz_1e21_V_per_m2": -5.13, "asymmetry": 0.49, "Vzz_axis": "at 31° to the line to its nearest atom, an H", "isotope": "35Cl", "quadrupole_coupling_size_MHz": 10.1, "highest_NQR_line_MHz": 5.27}}}, "structure": {"cell": {"a": 12.827, "b": 13.328, "c": 5.833, "beta": 116.54}, "sites": [["Ag", "4e", 0, 0.0822, 0.25], ["C", "8f", 0.064, 0.3648, 0.3128], ["C", "8f", 0.1256, 0.3988, 0.1821], ["C", "8f", 0.1285, 0.3368, 0.5687], ["C", "8f", 0.2458, 0.4059, 0.3103], ["C", "8f", 0.2487, 0.3467, 0.6828], ["N", "8f", 0.1929, 0.1186, 0.4422], ["H", "8f", 0.0803, 0.4229, -0.0158], ["H", "8f", 0.086, 0.3039, 0.6749], ["H", "8f", 0.198, 0.1729, 0.1178], ["H", "8f", 0.2034, 0.068, 0.7849], ["Cl", "4e", 0, 0.8798, 0.25]], "relaxed_in": "r²SCAN+rVV10", "starting_structure": "a measured one from the Crystallography Open Database"}, "ground_state": {"method": "r²SCAN+rVV10", "program": "dft", "energy_above_hull_meV_per_atom": 236, "magnetic_order": "none"}, "notes_on_the_results": {"notes": ["By Löwdin's projections, Cl's p orbital along the axis of Vzz holds 1.93 electrons, and the two across it 1.88 each on average. These counts move charge from anions to cations, so they compare only between sites with like neighbours, and to about 0.03 electron. In our tests an imbalance of under 0.2 electron followed the gradient poorly."]}, "run_times": {"this_property": ["r²SCAN+rVV10 single point with electric field gradients (44 atoms, 90 k-points): 13 s on 16 vCPUs (AMD EPYC).", "r²SCAN+rVV10 single point (44 atoms, 90 k-points): 18 s on 16 vCPUs (AMD EPYC).", "Together these used 8.3 vCPU-minutes."]}}